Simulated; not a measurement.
{"film": "amorphous InGaZnO₄ (cooled at 3 K/ps)", "defect": "one H in an oxygen vacancy", "method": "Plane-wave PAW DFT in VASP 6.6.1, with the potentials In_d, Ga_d_GW, Zn, O and H, at 450 eV, in a periodic amorphous cell of about 72 metal atoms, made self-consistent at the one k-point (¼, ¼, ¼). Each run begins with a rough one in PBEsol, which in a charged cell gives a BRMIX warning, as it starts from neutral atoms. Every run is a single point at a structure that r²SCAN relaxed in our DFT code, in a cell that a learned potential had quenched. A defect's structure is a minimum from a search about one site. It needn't be the lowest there, nor its charge the stable one. The cell has one defect for about 100 O, and a uniform background cancels any charge. Its O are matched to the perfect film's by the least movement, which also names any vacant site, and a distance from the defect is from the nearest of that site and its H. r²SCAN and LAK are meta-GGAs, and HSE06 is a screened hybrid. A quadrupole coupling, as NMR sees it, is C_Q = eQV_zz/h, where V_zz is the largest principal value in size of the electric field gradient at the nucleus, with the atoms at rest and no spin. η is that tensor's asymmetry, from 0 to 1, and near 1 the sign of C_Q means little. Q is 2.85783 for ²H, −25.58 for ¹⁷O, 772 for ¹¹⁵In, 107 for ⁷¹Ga and 122 for ⁶⁷Zn, in mb (Pyykkö, Mol. Phys. 116, 1328, 2018), the last good to 8%. The cores are frozen, so their polarisation is left out. The atoms described are any H, any hydroxyl's O, the nearest metal to any H on metal and, where electrons are trapped, the nearby metal or pair of metals whose spheres gain most s electrons in r²SCAN. Beside an H, those must also match the metals that hold the electrons in our DFT code. If that leaves no O or no metal, the most changed one is added, which is that within 4 Å whose 1s level the defect moves most, up or down. In, Ga and Zn count as bonded to O within 2.65, 2.35 and 2.5 Å, and to H within 2.45, 2.2 and 2.25, and H to O within 1.3.", "film's_making": "The film is modelled by 8 cubic, periodic and stoichiometric cells of 168 atoms, with no surface and no hydrogen of their own. A learned potential cooled each from a melt, at 3 K/ps from 1,900 to 700 K, at no pressure. r²SCAN relaxed the cells to zero pressure, though a cube keeps a shear stress of about 1 GPa, and aged them: it put a vacancy (neutral, and +2) or a proton at each O, or a hydride beside each metal atom, relaxed, undid that and relaxed again, and kept any form that was over 0.04 eV lower with no O–O or metal–metal bond. A wider search can still find lower ones. A sputtered or ALD film isn't made so, and its structure may differ.", "known_errors": "Against PySCF's r²SCAN with all electrons in 11 small molecules, the gradients at In, Ga and Zn were on average 10 to 12% too small with the usual potentials, and 2 to 4% with semicore ones, which free the next s and p shells. With either they were about 4% too small at O, and 3% too large at H. In four cells of amorphous InGaZnO₄, semicore potentials raised In's by 10%, Ga's by 9% and Zn's by 4%. No value here is corrected for that. In five defects' cells with the usual potentials, a cutoff of 600 eV or four k-points moved an element's in r²SCAN by under 1% on average. No larger cell was tried, and no second code has repeated a film.", "lab_check": "Against seven measured couplings of Zn, Ga and O in crystalline oxides and hydroxides, r²SCAN's median miss was 20%, which misses our bar of 15%, LAK's 20% and HSE06's 18%. r²SCAN's were 20 to 26% too small at three Ga, 43% at the one Zn, and up to 17% too large at three O. With semicore potentials, which we tried afterwards, its median miss was 18%. We found none at In or H, or in a film.", "series": "Quadrupole couplings: single H atoms in oxygen vacancies in amorphous InGaZnO₄ (cooled at 3 K/ps)", "cell": {"name": "cell 8, site 166", "atoms_with_no_defect": "In24 Ga24 Zn24 O96", "side_Å": 12.8, "film's_density_g/cm³": 5.88}, "charge": "−1", "hydrogen_is": "H on metal", "metals_about_the_vacant_site_in_the_perfect_film": "In3", "atoms_within_4_Å_of_the_defect_or_described_below,_by_their_numbers_in_this_cell,_xyz_in_Å": "the vacant site: -1.03 0.88 0.79; H 167: 0.00 0.00 0.00; In 12: -1.97 -0.44 0.77; In 16: 0.54 1.60 -0.63; In 8: -1.95 2.20 2.09; O 130: 0.07 2.78 1.20; O 153: -0.59 -2.02 1.20; O 113: 1.67 0.38 -2.01; Zn 67: 1.98 -1.38 -1.18; O 165: 2.20 1.39 0.90; O 155: -1.17 1.33 -2.13; Ga 34: 1.03 -1.79 2.03; Ga 37: 1.20 1.74 2.46; O 146: -2.19 -1.40 -1.38; O 127: 0.92 -0.16 2.85; O 88: -0.39 1.94 3.61; O 72: -2.76 3.52 0.41; O 151: 2.28 -2.15 0.64; Zn 50: -0.79 -2.69 -1.59; Ga 39: -2.50 0.08 -2.49; Ga 27: -0.39 0.21 4.21; O 107: 1.08 -3.07 -1.69; O 157: -3.87 1.91 2.93; O 139: -2.04 -0.46 4.12; O 163: 0.05 3.61 -1.54; Zn 53: 0.48 0.35 -3.72; O 90: -4.10 0.75 -1.47; Ga 24: -1.62 4.31 -0.86; O 137: -3.26 -2.32 1.02", "about_this_form": ["Its H is bonded as at charge +1, and metals nearby trap the two further electrons. Except in Ga-rich films with no In, such forms nearly always lie over their site's form at +1 in HSE06, even with the Fermi level at the conduction edge."], "nuclei": [{"nucleus": "²H of atom 167", "is": "an H on metal", "neighbours_(and_how_many_O_each_metal_has)": "In at 1.80 Å (5 O), In at 2.16 Å (3 O); nearest O at 2.42 and 2.65 Å", "C_Q_MHz": {"r²SCAN": 0.052, "LAK": 0.054, "HSE06": 0.052}, "η": {"r²SCAN": 0.23, "LAK": 0.24, "HSE06": 0.26}}, {"nucleus": "¹⁷O of atom 130", "is": "the most changed O within 4 Å", "neighbours_(and_how_many_O_each_metal_has)": "Ga at 1.86 Å (4 O), Ga at 1.99 Å (5 O), In at 2.23 Å (5 O), In at 2.28 Å (5 O)", "from_the_defect_Å": 2.23, "in_the_perfect_film": "Ga at 1.81 Å (4 O), Ga at 1.94 Å (5 O), In at 2.29 Å (6 O), In at 2.29 Å (6 O)", "moved_from_there_Å": 0.29, "in_the_perfect_film_in_r²SCAN": {"C_Q_MHz": -2.12, "η": 0.87}, "C_Q_MHz": {"r²SCAN": -3.08, "LAK": -2.97, "HSE06": -3.12}, "η": {"r²SCAN": 0.64, "LAK": 0.66, "HSE06": 0.62}}, {"nucleus": "¹¹⁵In of atom 16", "is": "the nearest metal to an H on metal", "neighbours": "O at 2.16, 2.23, 2.26, 2.27 and 2.29 Å; H at 1.80 Å; nearest metal Ga at 3.17 Å", "from_the_defect_Å": 1.8, "in_the_perfect_film": "O at 2.09, 2.18, 2.22, 2.25, 2.25 and 2.29 Å; nearest metal Ga at 3.10 Å", "moved_from_there_Å": 0.16, "in_the_perfect_film_in_r²SCAN": {"C_Q_MHz": 121, "η": 0.77}, "C_Q_MHz": {"r²SCAN": -169, "LAK": -169, "HSE06": -174}, "η": {"r²SCAN": 0.97, "LAK": 0.95, "HSE06": 0.98}}, {"nucleus": "¹¹⁵In of atom 12", "is": "a metal with a share of the trapped electrons", "neighbours": "O at 2.14, 2.29 and 2.37 Å; H at 2.16 Å; nearest metal In at 2.96 Å", "from_the_defect_Å": 1.62, "in_the_perfect_film": "O at 1.99, 2.10, 2.22, 2.34, 2.39 and 2.52 Å; nearest metal Ga at 3.10 Å", "moved_from_there_Å": 0.59, "s_electrons_gained_in_r²SCAN": 0.23, "in_the_perfect_film_in_r²SCAN": {"C_Q_MHz": -365, "η": 0.31}, "C_Q_MHz": {"r²SCAN": -406, "LAK": -419, "HSE06": -425}, "η": {"r²SCAN": 0.39, "LAK": 0.36, "HSE06": 0.37}}, {"nucleus": "¹¹⁵In of atom 8", "is": "a metal with a share of the trapped electrons", "neighbours": "O at 2.12, 2.19, 2.20, 2.28 and 2.28 Å; nearest metal In at 2.96 Å", "from_the_defect_Å": 2.07, "in_the_perfect_film": "O at 2.14, 2.15, 2.15, 2.18, 2.25 and 2.29 Å; nearest metal Ga at 3.10 Å", "moved_from_there_Å": 0.22, "s_electrons_gained_in_r²SCAN": 0.05, "in_the_perfect_film_in_r²SCAN": {"C_Q_MHz": 135, "η": 0.51}, "C_Q_MHz": {"r²SCAN": 133, "LAK": 139, "HSE06": 140}, "η": {"r²SCAN": 0.36, "LAK": 0.19, "HSE06": 0.38}}], "other_atoms_within_4_Å": {"columns": "the atom (and its neighbours), its distance from the defect in Å, C_Q in MHz in the perfect film in r²SCAN, the same here in r²SCAN, LAK and HSE06, and η here in r²SCAN", "rows": ["O 153 (In2Ga, was In2GaZn) 2.42 3.21 3.69 3.34 3.95 0.26", "O 113 (In2Zn2) 2.64 1.10 1.52 1.52 1.48 0.51", "Zn 67 (4 O) 2.68 -16.7 -17.9 -18.2 -18.8 0.31", "O 165 (InGa2) 2.76 4.98 4.84 4.45 5.09 0.44", "O 155 (InGa2Zn) 2.77 4.56 4.90 4.73 5.07 0.52", "Ga 34 (4 O) 2.89 13.2 10.0 10.0 10.3 0.37", "Ga 37 (5 O) 2.92 -12.1 -15.2 -15.2 -15.8 0.42", "O 146 (In2GaZn) 2.95 2.30 -2.04 -1.89 -2.13 0.30", "O 127 (Ga3) 3.00 5.49 5.17 4.88 5.34 0.57", "O 88 (InGa2) 3.08 2.46 2.30 2.09 2.41 0.12", "O 72 (In2GaZn) 3.17 1.64 -1.51 -1.49 1.61 0.92", "O 151 (InGa2Zn) 3.20 -2.02 -1.69 -1.62 -1.76 0.79", "Zn 50 (4 O) 3.23 -26.8 -26.8 -27.1 -28.3 0.51", "Ga 39 (5 O) 3.53 10.3 -11.7 -11.9 -12.2 0.53", "Ga 27 (4 O) 3.55 -20.2 21.9 22.1 22.9 0.93", "O 107 (In2Zn2) 3.67 -1.79 1.69 -1.67 1.75 1.00", "O 157 (In2Zn2) 3.70 2.21 2.76 2.61 2.82 0.67", "O 139 (InGaZn) 3.73 -4.71 -4.31 -4.09 -4.50 0.76", "O 163 (InGa2Zn) 3.74 -1.73 -2.16 -2.21 -2.19 0.47", "Zn 53 (5 O) 3.77 -14.1 21.2 21.7 21.5 0.67", "O 90 (In3Ga) 3.81 1.82 2.30 2.13 2.41 0.65", "Ga 24 (5 O) 3.85 4.3 5.5 5.5 5.5 0.35", "O 137 (In3Ga) 3.91 2.31 -1.87 -1.77 -1.95 0.59"]}, "run_times": ["r²SCAN ground state, with core levels and field gradients, in VASP, 2 runs (168 atoms): 799 to 887 s each on 16 vCPUs (AMD EPYC, Intel Xeon).", "LAK ground state, with core levels and field gradients, in VASP (168 atoms): 968 s on 16 vCPUs (Intel Xeon).", "HSE06 ground state, with core levels and field gradients, in VASP (168 atoms): 3,486 s on 16 vCPUs (AMD EPYC)."]}